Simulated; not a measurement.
{"formula": "LiAg2PS4", "space_group": "I-42m", "property": "point defect", "of": {"defect": "interstitial H"}, "method": {"name": "HSE06 supercell at one k-point, with the atoms held where r²SCAN left them after a search in PBEsol, and corrected for its size", "program": "VASP 6.6.1, with our DFT code for the band gap and the permittivities, and pydefect 0.10.1 for the correction"}, "notes": ["Charges from +1 to −1 were calculated, in a supercell of 48 atoms whose images lie 10.4 Å apart. There, at one mean-value k-point, away from Γ, VASP relaxed twelve defect structures with PBEsol, and then, with r²SCAN, the best at each charge that the defect held. A relaxation stops, often at its first step in the second functional, once it is predicted to gain under 4 meV more in the first or 8 meV in the second, and that gain is counted. One that runs out of steps may have up to 50 meV left. The size correction (after Kumagai and Oba) uses a static permittivity of 8.2 to 8.6 by axis.", "Only its likeliest places were calculated, so a lower one may have been missed. Only the nearest neighbours are listed, so longer bonds may be left out.", "The remaining notes are on the crystal's structure and ground state.", "r²SCAN puts Cu's and Ag's filled d levels too high, so such a compound's gap is typically 0.6 to 1.1 eV too narrow, and can close."], "caution": "Some of these results are doubtful; see the notes after them.", "values": {"host_band_gap_eV": 2.76, "stable_charges": [1, -1], "transition_levels": [{"charges": "+1/-1", "above_valence_band_eV": 1.39, "below_conduction_band_eV": 1.37}]}, "structure": {"cell": {"a": 5.605, "c": 10.832}, "sites": [["Li", "2a", 0, 0, 0], ["Ag", "4d", 0, 0.5, 0.25], ["P", "2b", 0, 0, 0.5], ["S", "8i", 0.2147, 0.2147, 0.393]], "relaxed_in": "r²SCAN", "starting_structure": "a calculated one from the Open Quantum Materials Database"}, "ground_state": {"method": "r²SCAN", "program": "our DFT code", "energy_above_hull_meV_per_atom": 22, "magnetic_order": "none"}, "notes_on_the_results": {"notes": ["VASP then ran HSE06 on four of the defect's structures and on the perfect cell, with the atoms held. Those are the states that were stable in r²SCAN or might become so, and the hybrid hasn't tested any other charge. The valence-band top is the perfect cell's highest level, moved by r²SCAN's step from its k-point to the true top, and the gap of 2.8 eV is HSE06's by our DFT code.", "As the Fermi level rises through the gap, the defect's charge goes from +1 to −1. (+1/−1) lies 1.39 eV above the valence-band top and 1.37 eV below the conduction-band bottom. It takes more than one electron at once (negative U), and there the charge 0 lies 0.42 eV higher.", "Counting from the valence-band top, the study from r²SCAN's energies, in the same gap, has (+1/−1) at 1.36 eV.", "At a charge of +1, it has 1 S at 1.37 Å, and one Ag atom has moved 0.8 Å away from it. At a charge of −1, it has 1 S at 1.36 Å, and one S atom has moved 1.1 Å towards it.", "HSE06 often makes so wide a gap too narrow, by a few tenths of an eV or, in the widest, by over 2 eV, so levels may lie further from one edge or both than is given, and one just inside the true gap may be missed."], "on_the_method": {"known_error": "This sort of defect wasn't checked systematically, but donors' levels deeper than 0.1 eV were 0.3 eV from measured ones on average, and anion vacancies' 0.5 eV."}}, "run_times": {"this_property": ["Our DFT code, r²SCAN single point (8 atoms, 75 k-points): 4 s on 4 vCPUs (AMD EPYC).", "Our DFT code, HSE06 single point with band energies (8 atoms, 75 k-points, bands at 3 k-points): 31 s on 16 vCPUs (AMD EPYC).", "Our DFT code, r²SCAN single point with band energies (8 atoms, 5×5×5 k-mesh, bands at 4 k-points): 5 s on 4 vCPUs (AMD EPYC).", "Our DFT code, r²SCAN DFPT Γ-point phonons, permittivity and Born charges with their ground state (8 atoms, 5×5×5 k-mesh, further k-points of its own for the field's response): 17 s on 16 vCPUs (AMD EPYC).", "pydefect, finite-size charge corrections, 17 runs: 1 to 3 s each on 4 vCPUs (AMD EPYC), summing to 38 s.", "Its runs, timed or not, include those on the perfect crystal, and the semilocal search for the defect's structures."]}}